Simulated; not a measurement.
{"formula": "Tl4O3", "space_group": "P2_1/m", "property": "spin–orbit splittings at the band edges", "method": {"name": "r²SCAN with spin–orbit coupling", "program": "dft", "known_error": "In our tests on 11 semiconductors with no atom heavier than tellurium, r²SCAN's split-off energies were typically 5% under the measured ones (in Carrier and Wei, arXiv:cond-mat/0403409), while its gaps are usually too narrow, and its spin splittings have had only one test against measurement (Sakano et al., arXiv:1205.3005)."}, "notes": ["The bands, and so the gap, were made self-consistent with spin–orbit coupling, with no atom moved.", "The crystal has an inversion, which with time reversal keeps every level twofold, so no band's spins are split.", "Coordinates of k are in the reciprocal axes of the conventional cell."], "caution": "The crystal's structure or ground state is in some doubt; see the notes after the results.", "values": {"r²SCAN_gap_without_the_coupling_eV": 0.95, "r²SCAN_gap_with_the_coupling_eV": 0.88, "valence_top_at": "near k = (0.5, 0.18, −0.49)", "conduction_bottom_at": "near k = (0.14, 0, −0.32)", "valence_spin_splitting_meV": 0, "valence_spin_splitting_coefficient_α_eV_Å": 0, "conduction_spin_splitting_meV": 0, "conduction_spin_splitting_coefficient_α_eV_Å": 0}, "structure": {"cell": {"a": 7.572, "b": 3.473, "c": 10.874, "beta": 109.25}, "sites": [["Tl", "2e", 0.075, 0.25, 0.3912], ["Tl", "2e", 0.2763, 0.25, 0.8671], ["Tl", "2e", 0.5663, 0.25, 0.3668], ["Tl", "2e", 0.8044, 0.25, 0.8552], ["O", "2e", 0.1354, 0.25, 0.6111], ["O", "2e", 0.7213, 0.25, 0.5984], ["O", "2e", 0.9767, 0.25, 0.174]], "relaxed_in": "r²SCAN+rVV10", "starting_structure": "a calculated one from the Materials Project"}, "ground_state": {"method": "r²SCAN+rVV10", "program": "dft", "energy_above_hull_meV_per_atom": 0, "magnetic_order": "none"}, "notes_on_the_results": {"notes": ["Without the coupling, neither edge is a threefold level that lies clear of the other bands, so no split-off energy is given.", "The remaining notes are on the crystal's structure and ground state.", "At its size, the gap in r²SCAN+rVV10 is typically 20 to 40% too narrow, by our tests, and can be under half the real one."]}, "run_times": {"this_property": ["r²SCAN single point, 2 runs (14 atoms): 7 s (36 k-points) and 27 s (144 k-points) on 4 vCPUs (Intel Xeon).", "r²SCAN single point with band energies, 2 runs (14 atoms, 36 k-points): 7 s (bands at 58 k-points) and 10 s (bands at 85 k-points) on 16 vCPUs (AMD EPYC).", "r²SCAN single point with band energies (14 atoms, 36 k-points, bands at 49 k-points): 15 s on 4 vCPUs (AMD EPYC).", "r²SCAN+SOC single point with band energies (14 atoms, 36 k-points, with a search for the band edges over many further k-points): 18 s on 16 vCPUs (AMD EPYC).", "Together these used 13 vCPU-minutes."]}}